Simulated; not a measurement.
{"formula": "Sr2CdTeO6", "space_group": "P2_1/c", "property": "Seebeck coefficient against doping and temperature", "of": {"carriers": "holes"}, "method": {"name": "Boltzmann equation at a constant relaxation time, on HSE06's bands with spin–orbit coupling, as our own script fitted them to its levels and r²SCAN's", "program": "The DFT code and BoltzTraP2 26.3.1", "known_error": "In our only tests with gaps over 1 eV in r²SCAN, on three oxides and TiCoSb, whose gaps reach 2.2 eV, it fell short of all 14 measured coefficients, typically by a third."}, "notes": ["BoltzTraP2 interpolated the bands from 214 k-points that symmetry leaves distinct, and misses further points near the edges by about 1 meV.", "Each mass is that of one parabolic band with as many holes and the same conductivity or Seebeck coefficient.", "The values without an axis are for grains of all orientations side by side. In so low a symmetry the axes are the conductivity's principal ones, which are found anew at each doping and temperature.", "While one sign of carrier conducts, the coefficient depends on how the relaxation time changes with energy, and not on its length. The second set of values has scattering in proportion to the density of states, which in doped crystals missed measurements by more, nearly always falling short, and sometimes had the wrong sign.", "Doping only moves the Fermi level in the static crystal's bands, which is crude at 10²¹ per cm³. Phonon drag and polarons are left out, and whether the crystal can be so doped or so heated isn't calculated.", "The remaining notes are on the crystal's structure and ground state.", "The gap in r²SCAN is typically 20 to 30% too narrow, by our tests."], "caution": "Some of these results are doubtful; see the notes after them.", "structure": {"cell": {"a": 5.77, "b": 5.847, "c": 10.006, "beta": 125.3}, "sites": [["Sr", "4e", 0.2409, 0.0397, 0.7494], ["Cd", "2a", 0, 0, 0], ["Te", "2d", 0.5, 0, 0.5], ["O", "4e", 0.1927, 0.1903, 0.4613], ["O", "4e", 0.2685, 0.7318, 0.4544], ["O", "4e", 0.351, 0.0253, 0.2711]], "relaxed_in": "r²SCAN", "starting_structure": "a calculated one from the Open Quantum Materials Database"}, "values": {"net_doping_per_cm3": [1e+18, 1e+19, 1e+20, 1e+21], "seebeck_coefficient_microvolt_per_K": {"300 K": [730, 532, 338, 168], "600 K": [825, 626, 428, 234], "900 K": [859, 660, 462, 264]}, "seebeck_coefficient_with_scattering_by_density_of_states_microvolt_per_K": {"300 K": [629, 431, 238, 81], "600 K": [749, 551, 354, 169], "900 K": [808, 610, 412, 219]}, "seebeck_coefficient_by_axis_microvolt_per_K": {"best conducting": {"300 K": [728, 530, 336, 167], "600 K": [821, 623, 425, 231], "900 K": [854, 656, 457, 259]}, "second": {"300 K": [729, 531, 337, 167], "600 K": [825, 627, 429, 235], "900 K": [859, 661, 462, 264]}, "third": {"300 K": [735, 537, 343, 172], "600 K": [830, 631, 433, 239], "900 K": [866, 668, 469, 272]}}, "conductivity_over_relaxation_time_1e18_per_ohm_m_s": {"300 K": [0.0072, 0.072, 0.71, 6.3], "600 K": [0.005, 0.05, 0.49, 4.6], "900 K": [0.0037, 0.037, 0.36, 3.5]}, "conductivity_over_relaxation_time_by_axis_1e18_per_ohm_m_s": {"best conducting": {"300 K": [0.0088, 0.088, 0.87, 7.6], "600 K": [0.0059, 0.059, 0.59, 5.5], "900 K": [0.0043, 0.043, 0.43, 4.1]}, "second": {"300 K": [0.0076, 0.076, 0.74, 6.5], "600 K": [0.0052, 0.052, 0.51, 4.8], "900 K": [0.0038, 0.038, 0.38, 3.6]}, "third": {"300 K": [0.0053, 0.053, 0.52, 4.7], "600 K": [0.0038, 0.038, 0.37, 3.5], "900 K": [0.0029, 0.029, 0.28, 2.7]}}, "fermi_level_below_the_valence_band_top_eV": {"300 K": [-0.15, -0.09, -0.03, 0.05], "600 K": [-0.37, -0.25, -0.13, -0.01], "900 K": [-0.62, -0.44, -0.26, -0.08]}, "conductivity_mass_in_electron_masses": {"300 K": [3.9, 3.9, 4.0, 4.5], "600 K": [5.7, 5.7, 5.7, 6.1], "900 K": [7.7, 7.7, 7.7, 8.1]}, "seebeck_mass_in_electron_masses": {"300 K": [6.2, 6.3, 6.4, 7.2], "600 K": [6.5, 6.5, 6.5, 6.4], "900 K": [5.6, 5.6, 5.6, 5.5]}, "highest_power_factor_over_relaxation_time_1e10_W_per_m_K2_s": {"300 K": 18, "600 K": 25, "900 K": 24}, "doping_at_that_power_factor_per_cm3": {"300 K": 1e+21, "600 K": 1e+21, "900 K": 1e+21}, "seebeck_coefficient_at_that_power_factor_microvolt_per_K": {"300 K": 168, "600 K": 234, "900 K": 264}, "gap_of_these_bands_eV": 3.53}, "ground_state": {"method": "r²SCAN", "program": "dft", "energy_above_hull_meV_per_atom": 0, "magnetic_order": "none"}, "notes_on_the_results": {"notes": ["The bands are r²SCAN's, corrected by a fit to HSE06's own levels at 38 k-points. Near the edges the fit misses a point that is left out of it by about 8 meV, on average.", "The bands have a gap of 3.53 eV, against a gap of 2.55 eV in r²SCAN with spin–orbit coupling.", "Within 0.3 eV of their top, the valence bands have maxima at the zone-boundary point k = (0.5, 0.5, −0.5) (one valley, shared by 2 bands), at Γ (one valley, 0.05 eV lower), at Γ (one valley, 0.09 eV lower), at Γ (one valley, 0.12 eV lower) and further off at other points. Here k is in the reciprocal axes of the conventional cell. Near the valence band's top the fit misses one of HSE06's own levels by 31 meV, so a valley there may be only the fit's, and the holes' masses and coefficients may be well off. Valleys with a barrier of under 15 meV between them count as one.", "The highest power factor is sought among the dopings of 10¹⁷ to 10²¹ per cm³ that give the coefficient the carriers' own sign, and leave the Fermi level within 0.5 eV of the gap. At 300, 600 and 900 K it is still rising at one of those limits."]}, "run_times": {"this_property": ["r²SCAN+SOC single point with band energies, 6 runs (20 atoms, 36 k-points): from 16 s (bands at 8 k-points) to 84 s (bands at 68 k-points) on 16 vCPUs (Intel Xeon), summing to 4.8 min.", "Gaussian-process model of a hybrid's correction to the bands, 3 runs: 1 to 2 s each on 4 vCPUs (AMD EPYC), summing to 5 s.", "HSE06+SOC single point with band energies, 4 runs (20 atoms, 18 k-points, light settings): from 91 s (bands at 6 k-points) to 2.0 min (bands at 9 k-points) on 32 vCPUs (Intel Xeon), summing to 7.0 min.", "BoltzTraP2, band interpolation and Boltzmann transport (20 atoms, 19 bands, 214 irreducible k-points): 5 s on 4 vCPUs (AMD EPYC).", "BoltzTraP2, band interpolation and search for valleys (20 atoms, 19 bands, 214 irreducible k-points): 2 s on 4 vCPUs (AMD EPYC).", "Together these used 5.0 vCPU-hours."]}}